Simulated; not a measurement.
{"material": "amorphous SiO₂/largely crystalline HfO₂ with an oxide layer of 75% Be and 25% In", "family": "dipole layers between amorphous silica and largely crystalline hafnia", "design": {"dopant": "In", "codopant": "Be", "share": 75}, "added_cations_1e14_per_cm2": {"Be": 5.44, "In": 1.81}, "method": "Learned potentials made this structure. NEP89 quenched the two films, and PET-MAD relaxed them, and then, with every mass set to 25 u, melted the middle of the stack at 5000 K, held it at 3200 K for 4.5 ps, cooled it to 1400 K in 9 ps and then to 100 K, and relaxed it. r²SCAN at 500 eV (PAW, Γ point, dipole correction) then relaxed it for up to 12 steps, towards 0.12 eV/Å. Atoms tagged 0 stayed where the potentials put them, and those tagged 2 moved as one body. The undoped stacks' and crystalline oxides' values were calculated beforehand in the DFT code, with the same PAW files. A threshold shift is the vacuum step of a blank, which is the same stack with a layer of HfO₂, less this stack's.", "check_against_measurements": "This method missed its check: for six elements, differences between mean shifts were 0.32 V off, where 0.25 was allowed and predicting no change gives 0.44. That supports a large change's direction, and not its size. The other quantities are unchecked. No measured shift was compared for Be. No measured shift was compared for In.", "limits": "There is no silicon channel, gate metal or fixed charge, and the layer was put at the interface by hand. The potentials have no explicit long-range electrostatics. PET-MAD's energies favour large dipoles more than r²SCAN's do, so it probably exaggerates differences between layers. The slab's free faces can set its gap. The melt's height is fixed by an assumed volume for each oxide, which the added thickness mostly repeats.", "note": "This is one small glass. Its step scatters from glass to glass by 0.6 to 1.2 V, depending on the layer, so only the mean of many is a prediction. A state's shares are as the DFT code divides it among the atoms, and another division would give other shares.", "zero_of_the_shifts": "The blank only adds HfO₂ to HfO₂, which should shift nothing, yet its vacuum step lies 0.26 ± 0.05 V from that of the stack with no layer, for an unknown cause. So the zero of these shifts is unsure by about that much, and those from the blank were mostly more negative than the measured ones.", "threshold_shift_of_all_cells_V": {"mean": 0.143, "standard_error": 0.076, "cells": 128, "mean_from_the_stack_with_no_layer": 0.407}, "r2SCAN": {"vacuum_step_hafnia_less_silica_eV": -2.315, "slab_gap_eV": 2.843, "highest_filled_state_shares": {"O": 0.93, "Si": 0.0, "Hf": 0.05, "Be": 0.02, "In": 0.0}, "lowest_empty_state_shares": {"O": 0.51, "Si": 0.03, "Hf": 0.08, "Be": 0.02, "In": 0.37}, "threshold_shift_V": 0.474, "largest_force_left_eV_per_angstrom": 0.094, "dopants": {"Be": {"effective_coordination_number": 3.53, "oxygen_bond_angstrom": 1.625, "share_of_its_oxygens_on_Si": 0.35, "share_of_its_oxygens_on_Hf": 0.65}, "In": {"effective_coordination_number": 4.93, "oxygen_bond_angstrom": 2.169, "share_of_its_oxygens_on_Si": 0.5, "share_of_its_oxygens_on_Hf": 0.5}}, "Si_O_Si_bridges": 41, "oxygens_on_one_Si": 14, "O_O_bonds": 0}, "structure_from_the_learned_potentials": {"cell_angstrom": [10.5, 10.5, 28.0], "elements": "O Si O Si O O Si Si O Si O Si O O O O Si O O O O Si Si O O O Si O O O O O Si O O O O Si O O O O Si O O Si Si Si O O O Si O O Si O O O O O O Si Si O O O O O Si Si Si Si O Hf O O Hf O O O Hf Hf O O O Hf O Hf O Hf O O Hf O O O O Hf O O O O O Hf Hf O O Hf Hf O O Hf Hf O Hf O O Hf O O O O O O O O Hf O Hf O Hf O O O O O O Hf O O O Hf Hf Hf Be O Be Be In Be Be O O In Be O O O O O O", "tags": "00111000011111000101011110011001010101110110101111110011011000000000001111222222211212111121222212111111212122222222212111122221112212121111211111111111111111111", "positions_angstrom": [[10.264, 2.8, 5.386], [2.263, 7.018, 6.93], [3.684, 5.558, 12.687], [7.552, 1.292, 13.607], [3.914, 7.494, 10.686], [3.798, 2.827, 8.175], [10.419, 5.594, 7.425], [8.931, 3.667, 5.894], [3.517, 6.931, 5.927], [6.888, 4.014, 15.207], [4.909, 1.443, 10.049], [3.743, 2.494, 9.767], [7.479, 3.854, 10.866], [5.823, 9.472, 10.582], [2.628, 7.058, 8.51], [5.298, 7.05, 7.751], [6.586, 6.3, 8.343], [4.389, 7.172, 15.216], [7.691, 7.498, 8.408], [8.698, 6.32, 10.509], [1.378, 5.684, 6.747], [1.634, 3.895, 18.304], [4.518, 8.843, 11.312], [9.41, 2.452, 9.925], [0.757, 10.48, 11.053], [4.754, 1.205, 6.234], [3.985, 2.627, 6.57], [7.343, 1.119, 10.027], [2.372, 0.891, 13.09], [5.816, 10.239, 8.204], [1.142, 0.468, 6.016], [5.198, 8.404, 12.741], [9.658, 3.0, 8.456], [3.377, 9.963, 11.243], [2.437, 2.69, 6.022], [2.153, 3.51, 12.63], [10.167, 6.987, 8.202], [7.341, 5.476, 10.988], [3.933, 3.834, 10.645], [8.307, 1.934, 12.335], [7.506, 3.908, 5.108], [1.315, 8.079, 10.434], [5.989, 0.317, 9.701], [3.308, 9.922, 7.326], [9.122, 3.83, 17.935], [5.055, 7.336, 6.164], [0.528, 9.38, 9.878], [9.028, 7.405, 9.313], [6.253, 5.808, 9.83], [6.794, 5.93, 12.434], [9.474, 8.879, 9.824], [2.892, 4.564, 11.684], [1.452, 8.335, 6.422], [1.031, 9.946, 8.422], [2.471, 7.02, 10.104], [2.427, 1.768, 10.393], [5.306, 8.948, 5.94], [2.041, 5.585, 10.725], [7.171, 2.516, 14.647], [5.923, 6.235, 5.298], [10.247, 4.506, 8.608], [1.723, 9.815, 7.001], [6.281, 4.722, 5.869], [6.855, 5.044, 7.359], [4.933, 3.802, 5.941], [8.547, 2.899, 7.277], [9.44, 5.187, 6.204], [0.447, 2.175, 7.871], [0.943, 2.064, 6.301], [4.836, 10.209, 6.898], [2.217, 0.563, 11.467], [8.069, 2.345, 10.807], [2.451, 9.263, 18.058], [10.116, 0.454, 15.534], [0.629, 6.43, 22.829], [0.623, 8.872, 22.89], [9.378, 2.484, 22.467], [2.374, 6.479, 20.87], [4.124, 6.429, 22.827], [2.375, 1.232, 20.886], [2.374, 7.725, 22.459], [5.141, 6.37, 13.537], [0.23, 2.343, 15.229], [9.375, 9.204, 21.077], [2.514, 8.509, 13.542], [5.877, 2.484, 22.468], [9.278, 8.946, 16.442], [5.936, 0.768, 18.596], [0.199, 7.735, 18.814], [2.244, 7.386, 18.376], [5.872, 6.483, 20.869], [7.845, 10.492, 19.252], [0.628, 5.066, 21.352], [2.375, 3.95, 21.07], [7.626, 8.872, 22.892], [0.626, 3.628, 22.886], [8.15, 7.779, 18.892], [9.375, 7.728, 22.46], [9.43, 0.821, 17.368], [4.22, 6.89, 18.586], [9.529, 6.183, 16.752], [7.264, 2.438, 18.809], [4.143, 0.326, 19.337], [9.398, 6.081, 18.705], [4.125, 10.318, 21.368], [0.386, 10.483, 19.302], [9.378, 6.48, 20.873], [1.281, 7.875, 14.845], [7.627, 10.32, 21.37], [5.877, 3.954, 21.073], [7.627, 1.186, 22.845], [2.376, 2.481, 22.468], [0.625, 10.318, 21.369], [9.379, 3.95, 21.068], [7.629, 5.066, 21.349], [0.629, 1.184, 22.844], [4.124, 8.87, 22.888], [9.394, 9.282, 18.439], [4.127, 1.184, 22.843], [5.829, 9.279, 17.826], [3.273, 3.922, 18.316], [8.194, 4.944, 14.939], [0.905, 2.545, 18.895], [5.877, 9.208, 21.08], [7.629, 3.629, 22.883], [5.876, 1.236, 20.886], [5.875, 7.726, 22.459], [2.212, 1.31, 16.857], [8.432, 7.367, 15.486], [8.665, 0.36, 14.313], [4.125, 5.066, 21.351], [2.374, 9.204, 21.077], [7.446, 5.3, 19.118], [9.376, 1.23, 20.887], [0.865, 5.167, 19.074], [7.624, 6.431, 22.823], [3.913, 10.171, 15.258], [2.237, 0.622, 18.692], [6.661, 7.025, 16.72], [4.922, 1.55, 16.996], [4.125, 3.627, 22.884], [9.273, 1.981, 18.925], [5.241, 8.726, 15.911], [6.172, 7.22, 18.61], [3.657, 1.056, 16.011], [9.972, 7.315, 14.257], [2.656, 9.974, 14.139], [2.594, 2.406, 13.562], [9.882, 4.181, 15.951], [6.281, 9.356, 13.367], [7.436, 3.902, 18.167], [3.143, 2.545, 15.078], [1.182, 9.853, 15.118], [4.4, 3.621, 16.549], [1.707, 2.541, 15.931], [6.534, 3.964, 16.826], [1.355, 3.981, 16.683], [1.882, 6.976, 16.52], [6.326, 0.349, 13.218], [6.828, 8.559, 14.63], [5.464, 4.604, 14.697]]}, "structure_after_r2SCAN": {"cell_angstrom": [10.5, 10.5, 28.0], "elements": "O Si O Si O O Si Si O Si O Si O O O O Si O O O O Si Si O O O Si O O O O O Si O O O O Si O O O O Si O O Si Si Si O O O Si O O Si O O O O O O Si Si O O O O O Si Si Si Si O Hf O O Hf O O O Hf Hf O O O Hf O Hf O Hf O O Hf O O O O Hf O O O O O Hf Hf O O Hf Hf O O Hf Hf O Hf O O Hf O O O O O O O O Hf O Hf O Hf O O O O O O Hf O O O Hf Hf Hf Be O Be Be In Be Be O O In Be O O O O O O", "tags": "00111000011111000101011110011001010101110110101111110011011000000000001111222222211212111121222212111111212122222222212111122221112212121111211111111111111111111", "positions_angstrom": [[10.264, 2.8, 5.386], [2.263, 7.018, 6.93], [3.761, 5.593, 12.666], [7.614, 1.321, 13.592], [3.948, 7.521, 10.652], [3.798, 2.827, 8.175], [10.419, 5.594, 7.425], [8.931, 3.667, 5.894], [3.517, 6.931, 5.927], [6.976, 4.062, 15.162], [4.947, 1.478, 10.05], [3.77, 2.515, 9.761], [7.508, 3.868, 10.863], [5.864, 9.505, 10.58], [2.628, 7.058, 8.51], [5.298, 7.05, 7.751], [6.586, 6.3, 8.343], [4.47, 7.229, 15.199], [7.691, 7.498, 8.408], [8.723, 6.336, 10.502], [1.378, 5.684, 6.747], [1.737, 3.94, 18.232], [4.549, 8.867, 11.283], [9.441, 2.46, 9.93], [0.781, 10.492, 11.048], [4.754, 1.205, 6.234], [3.985, 2.627, 6.57], [7.373, 1.139, 10.006], [2.434, 0.906, 13.054], [5.816, 10.239, 8.204], [1.142, 0.468, 6.016], [5.247, 8.434, 12.707], [9.658, 3.0, 8.456], [3.41, 9.985, 11.186], [2.437, 2.69, 6.022], [2.234, 3.545, 12.628], [10.167, 6.987, 8.202], [7.38, 5.489, 10.977], [3.977, 3.861, 10.627], [8.366, 1.954, 12.317], [7.506, 3.908, 5.108], [1.336, 8.095, 10.432], [6.013, 0.343, 9.687], [3.308, 9.922, 7.326], [9.231, 3.87, 17.864], [5.055, 7.336, 6.164], [0.54, 9.388, 9.876], [9.036, 7.418, 9.301], [6.272, 5.815, 9.837], [6.859, 5.956, 12.431], [9.487, 8.886, 9.828], [2.954, 4.596, 11.672], [1.452, 8.335, 6.422], [1.031, 9.946, 8.422], [2.495, 7.042, 10.098], [2.454, 1.791, 10.382], [5.306, 8.948, 5.94], [2.076, 5.617, 10.747], [7.23, 2.554, 14.615], [5.923, 6.235, 5.298], [10.247, 4.506, 8.608], [1.723, 9.815, 7.001], [6.281, 4.722, 5.869], [6.855, 5.044, 7.359], [4.933, 3.802, 5.941], [8.547, 2.899, 7.277], [9.44, 5.187, 6.204], [0.447, 2.175, 7.871], [0.943, 2.064, 6.301], [4.836, 10.209, 6.898], [2.249, 0.574, 11.437], [8.097, 2.361, 10.796], [2.547, 9.3, 18.007], [10.232, 0.484, 15.472], [0.732, 6.501, 22.762], [0.726, 8.943, 22.823], [9.481, 2.555, 22.4], [2.477, 6.55, 20.803], [4.227, 6.5, 22.76], [2.478, 1.303, 20.819], [2.477, 7.796, 22.392], [5.207, 6.414, 13.514], [0.34, 2.371, 15.158], [9.478, 9.275, 21.01], [2.618, 8.546, 13.465], [5.98, 2.555, 22.401], [9.366, 8.973, 16.374], [6.041, 0.818, 18.518], [0.298, 7.78, 18.736], [2.345, 7.419, 18.305], [5.975, 6.554, 20.802], [7.954, 10.542, 19.189], [0.731, 5.138, 21.285], [2.478, 4.021, 21.004], [7.729, 8.943, 22.825], [0.729, 3.7, 22.819], [8.246, 7.826, 18.833], [9.478, 7.799, 22.393], [9.544, 0.853, 17.295], [4.32, 6.948, 18.54], [9.607, 6.226, 16.686], [7.374, 2.475, 18.736], [4.249, 0.388, 19.272], [9.501, 6.127, 18.629], [4.228, 10.39, 21.301], [0.483, 10.544, 19.236], [9.481, 6.551, 20.806], [1.401, 7.883, 14.765], [7.73, 10.391, 21.303], [5.98, 4.026, 21.006], [7.73, 1.258, 22.778], [2.479, 2.553, 22.401], [0.728, 10.39, 21.302], [9.482, 4.021, 21.002], [7.732, 5.137, 21.282], [0.732, 1.256, 22.778], [4.227, 8.941, 22.821], [9.494, 9.32, 18.368], [4.23, 1.255, 22.776], [5.938, 9.331, 17.752], [3.372, 3.955, 18.253], [8.281, 4.986, 14.874], [1.01, 2.596, 18.834], [5.98, 9.279, 21.014], [7.732, 3.7, 22.816], [5.979, 1.307, 20.819], [5.978, 7.797, 22.392], [2.288, 1.333, 16.788], [8.537, 7.407, 15.387], [8.73, 0.403, 14.312], [4.228, 5.137, 21.284], [2.478, 9.276, 21.01], [7.547, 5.337, 19.052], [9.48, 1.302, 20.82], [0.979, 5.221, 18.998], [7.727, 6.503, 22.756], [3.996, 10.213, 15.19], [2.344, 0.663, 18.62], [6.764, 7.07, 16.645], [5.004, 1.581, 16.928], [4.228, 3.698, 22.817], [9.389, 2.014, 18.846], [5.342, 8.788, 15.839], [6.282, 7.25, 18.522], [3.741, 1.095, 15.936], [10.086, 7.329, 14.187], [2.743, 10.003, 14.084], [2.662, 2.419, 13.53], [9.981, 4.226, 15.874], [6.353, 9.381, 13.296], [7.549, 3.935, 18.104], [3.24, 2.559, 15.025], [1.28, 9.848, 15.073], [4.505, 3.642, 16.48], [1.803, 2.573, 15.869], [6.641, 4.008, 16.78], [1.454, 4.014, 16.614], [1.982, 6.994, 16.464], [6.391, 0.377, 13.202], [6.925, 8.583, 14.544], [5.535, 4.652, 14.679]]}, "run_times": ["melt and quench of 2 cells with the learned potential PET-MAD, 64 runs (161 atoms): 4,097 to 6,039 s each on 4 vCPUs (AMD EPYC).", "r²SCAN relaxation, 128 runs (161 atoms): 120 to 942 s each on 16 vCPUs (AMD EPYC, Intel Xeon).", "HSE06 single point, 4 runs (161 atoms): 430 to 622 s each on 16 vCPUs (AMD EPYC)."]}